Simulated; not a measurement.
{"formula": "Zr3Fe2", "space_group": "P4/mmm", "property": "relaxed structure and formation energy", "method": {"name": "r²SCAN", "program": "dft", "known_error": "On magnetic metals in our tests, it missed measured formation enthalpies by 0.08 eV per atom and volumes by 2% on average. Its competing phases and elements may have used any of our builds. Put on one zero, their energies agreed within 0.13 meV per atom in nine of ten, but about one magnetic run in fifty ended in another state."}, "notes": ["A learned potential took the relaxation's first steps, and DFT finished it. No distortion of lower symmetry was looked for, except any that an order of spins or orbitals brings, so the crystal may be unstable against one.", "The hull is built from a list of measured and predicted phases of these elements, in the same method. Most of those were relaxed by a learned potential and then loosely by DFT, which in a few left the potential's cell as it was.", "In our tests the cohesive energies of 22 transition metals missed by 0.4 eV per atom on average, and a compound carries its elements' errors in proportion.", "The states at the Fermi level are averaged over about 0.1 eV.", "A label such as Zr1 counts that element's sites, in the structure's order.", "The formation energy is relative to ω-Zr (lower in r²SCAN than its usual form) and ferromagnetic bcc Fe.", "Our list of phases has no other structure of this formula, so none was compared.", "r²SCAN puts the magnetic metals Cr, Fe and Co too low in energy beside many of their compounds, so one that has been made can seem unstable, most of all where that element is among its competing phases. In our tests, the formation energies of CoSb, Co₂P, Zr₂Co, HfCo₂, FeGe, FeSi and Cr₃Si lay about 0.1 to 0.2 eV per atom above measured ones, but those of Pt's alloys with Cr or Fe (CrPt₃, FePt, FePt₃ and Fe₃Pt) lay about as far below.", "r²SCAN can give a metal moments that are too large, or that the real one lacks, and can choose the wrong order."], "values": {"formation_energy_eV_per_atom": -0.008, "energy_above_hull_meV_per_atom": 112, "cohesive_energy_eV_per_atom": 5.29, "band_gap_eV": 0.0, "states_at_fermi_level_per_eV_per_atom": 0.78, "unenhanced_sommerfeld_coefficient_mJ_per_K2_per_mol_of_atoms": 1.85, "density_g_per_cm3": 7.26, "volume_Å3_per_atom": 17.63, "magnetic_order": "antiferromagnetic", "kind_of_order_is_decided_in_this_method": true, "net_moment_μB_per_formula_unit": 0.0, "dimensions_of_bonding": 3, "is_polar": false, "nearest_neighbours_Å": {"Zr–Fe": 2.75, "Zr–Zr": 3.12}, "neighbours": {"Zr1": "8 Fe at 2.77 Å and 6 Zr (2 at 3.13 and 4 at 3.23 Å)", "Zr2": "12 Zr (8 at 3.17 and 4 at 3.23 Å) [cuboctahedron]", "Zr3": "8 Fe (4 at 2.77 and 4 at 2.79 Å) and 6 Zr (1 at 3.12, 1 at 3.13 and 4 at 3.23 Å)", "Zr4": "4 Fe at 2.75 Å and 9 Zr (1 at 3.12, 4 at 3.17 and 4 at 3.23 Å)", "Fe1": "8 Zr at 2.77 Å and 6 Fe (1 at 3.15, 1 at 3.16 and 4 at 3.23 Å)", "Fe2": "8 Zr (4 at 2.75 and 4 at 2.79 Å) and 5 Fe (1 at 3.16 and 4 at 3.23 Å)"}, "lowest_mixture_of_other_formulas": [{"formula": "ZrFe2", "space_group": "Fd-3m", "share_of_atoms": 0.6, "formation_energy_eV_per_atom": -0.199, "structure_is_from": "the Materials Project"}, {"formula": "Zr", "share_of_atoms": 0.4}], "energy_above_that_mixture_meV_per_atom": 112}, "structure": {"cell": {"a": 3.229, "c": 16.908}, "sites": [["Zr", "1a", 0, 0, 0], ["Zr", "1d", 0.5, 0.5, 0.5], ["Zr", "2g", 0, 0, 0.1853], ["Zr", "2g", 0, 0, 0.3701], ["Fe", "2h", 0.5, 0.5, 0.093], ["Fe", "2h", 0.5, 0.5, 0.28]], "relaxed_in": "r²SCAN", "before_relaxation": {"source": "a guess, made by putting other elements into a known structure and scaling its cell", "space_group": "P4/mmm", "cell": {"a": 3.176, "c": 16.882}, "sites": [["Zr", "1a", 0, 0, 0], ["Zr", "1d", 0.5, 0.5, 0.5], ["Zr", "2g", 0, 0, 0.1894], ["Zr", "2g", 0, 0, 0.378], ["Fe", "2h", 0.5, 0.5, 0.0944], ["Fe", "2h", 0.5, 0.5, 0.2828]]}}, "run_times": {"relaxation_and_ground_state": ["The learned potential PET-OMat, first guess at the structure, which DFT may not use (10 atoms): 7 s on 4 vCPUs (AMD EPYC).", "r²SCAN single point, 5 runs (10 atoms, spin-polarised): from 26 s (50 k-points) to 57 s (196 k-points, light settings) on 4 vCPUs (AMD EPYC), summing to 3.5 min.", "r²SCAN relaxation, 7 runs (spin-polarised): from 10 s (10 atoms, 256 k-points, 6 steps) to 58 s (20 atoms, 242 k-points, 4 steps) on 16 vCPUs (AMD EPYC), summing to 3.9 min.", "r²SCAN single point, 19 runs: from 9 s (10 atoms, 196 k-points, light settings) to 72 s (10 atoms, 484 k-points, spin-polarised) on 4 vCPUs (AMD EPYC), summing to 9.5 min.", "r²SCAN single point, 27 runs (spin-polarised): from 9 s (20 atoms, 128 k-points, light settings) to 77 s (40 atoms, 64 k-points, light settings) on 16 vCPUs (AMD EPYC), summing to 8.9 min.", "r²SCAN single point with band energies (20 atoms, 242 k-points, bands at 108 k-points, spin-polarised): 86 s on 16 vCPUs (AMD EPYC).", "Together these used 4.7 vCPU-hours."]}}